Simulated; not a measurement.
{"formula": "NaRaBS3", "space_group": "C2/m", "property": "refractive index and optical absorption", "method": {"name": "r²SCAN by independent particles, moved to HSE06's gap, without excitons, local fields, phonons or spin–orbit coupling", "program": "dft", "known_error": "In our tests on 54 crystals with direct gaps over 1.2 eV, it missed the refractive index measured below the gap by 3% on average, while Abbe numbers were about a quarter too high, and absorption near the edge was often only half the measured."}, "notes": ["Local fields, which are strong in a molecule or a molecular ion, would lower the index most along its bonds, and can halve the birefringence.", "The onsets share the error of HSE06's gap. In our tests on 150 semiconductors to which it gave 1 to 4 eV, HSE06 missed the measured gap by 0.3 eV on average, and was up to about 1 eV too narrow in ionic ones.", "Coordinates of k are in the reciprocal axes of the conventional cell.", "The remaining notes are on the crystal's structure and ground state.", "Nearly all the compounds of Ra from which the hull is built are copies of like elements' compounds, so a missing competing phase is likelier than usual.", "The gap in r²SCAN is typically 20 to 30% too narrow, by our tests."], "values": {"refractive_index_at_long_wavelengths": 2.06, "electronic_permittivity": 4.26, "refractive_index_at_589_nm": 2.14, "refractive_index_at_589_nm_by_polarisation": {"at 30° from c": 1.96, "along b": 2.22, "at 18° from a": 2.22}, "birefringence_at_long_wavelengths": 0.222, "birefringence_at_589_nm": 0.26, "abbe_number": 20, "onset_of_direct_absorption_at_1_per_μm_eV": 3.97, "onset_above_band_gap_eV": 0.57, "onset_of_direct_absorption_at_10_per_μm_eV": 4.38, "direct_absorption_at_589_nm_per_μm": 0, "efficiency_of_an_ideal_solar_cell_0.5_μm_thick_by_direct_absorption_percent": 0.2}, "structure": {"cell": {"a": 11.763, "b": 6.817, "c": 7.344, "beta": 102.32}, "sites": [["Na", "2a", 0, 0, 0], ["Na", "2c", 0, 0, 0.5], ["Ra", "4i", 0.3367, 0, 0.2669], ["B", "4i", 0.3311, 0, 0.7476], ["S", "4i", 0.1929, 0, 0.8228], ["S", "8j", 0.1005, 0.2702, 0.2944]], "relaxed_in": "r²SCAN", "starting_structure": "a guess, made by putting other elements into another crystal's structure, with its cell estimated from like compounds, by learned potentials and a fit to DFT's volumes"}, "ground_state": {"method": "r²SCAN", "program": "dft", "energy_above_hull_meV_per_atom": 0, "magnetic_order": "none"}, "notes_on_the_results": {"notes": ["Every transition is moved up by 0.63 eV, which makes the least direct gap 3.62 eV, as in HSE06. The band gap in HSE06 is 3.41 eV, and without phonons nothing is absorbed between the two.", "The transition across r²SCAN's least direct gap, at a point near k = (0.22, 0, −0.43), is forbidden or nearly so: its Kane energy 2|p|²/m is under 0.01 eV. The first transition at that point whose mean Kane energy is 1 eV or more lies 1.22 eV higher.", "Direct absorption that is under 1 per μm, but can still matter in a thick piece, begins at the least direct gap of 3.62 eV.", "Some polarisation reaches 1 per μm at 3.79 eV, and at 4.41 eV all of them do, a spread of 0.61 eV. The first polarisation lies along b and the last at 43° from c, 90° apart.", "Up to 11 eV, the mean ε₂, smoothed by 0.1 eV, has peaks of 4.7 at 5.0 eV and 6.7 at 9.3 eV."]}, "run_times": {"this_property": ["HSE06 single point with band energies (12 atoms, 36 k-points, bands at 4 k-points): 33 s on 16 vCPUs (Intel Xeon).", "r²SCAN single point with independent-particle optics, 2 runs (12 atoms, 4×4×4 k-mesh): 39 s (1 k-point for the optics, 34 empty bands) and 13 min (64 empty bands, k·p interpolation between the k-points) on 4 vCPUs (Intel Xeon).", "Together these used 64 vCPU-minutes."]}}